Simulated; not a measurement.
{"formula": "C13H10N4O", "space_group": "P-1", "property": "orbital make-up of the electronic states", "method": {"name": "r²SCAN+rVV10, with Löwdin's projections of the states", "program": "our DFT code", "known_error": "In our tests on 61 crystals, our DFT code and VASP agreed within 0.05 eV on a centre and 1 point on a share nine times in ten, but another choice of orbitals often changes a share by 10 to 60% of itself, and typically moves a centre by 0.1 eV, or by 0.3 for an early metal's d and 0.7 for a metal's p."}, "notes": ["Our DFT code projects the states on free atoms' orbitals, made orthogonal by Löwdin's method, and our own script averages over energy, so counts and shares are approximate.", "A shell's centre is the mean energy of the middle 80% of its filled states, over all its element's atoms, and its marks are the means around their 10% and 90% points. Its count includes its share of the bonds, so a formally empty shell has one too.", "Energies are from the valence-band top, and states are counted down to −12 eV. A shell may have gaps between its marks, so its centre is a mean and needn't be a level. Weight in a distant band can pull a mark far out, and the centre too.", "The shares of the highest filled and the lowest empty state are means over any states that are degenerate with them. Those within 0.3 eV can differ, since a flatter band nearby can outweigh that state.", "The rest of the states lies in shells that aren't named, such as most elements' outer s, or in no orbital, as between the atoms.", "The remaining notes are on the crystal's structure and ground state.", "In a crystal of molecules, the gap in r²SCAN+rVV10 was typically 35 to 45% narrower than by G₀W₀ in our tests."], "caution": "Some of these results are doubtful; see the notes after them.", "values": {"filled_shells": {"C 2p": {"electrons_per_atom": 2.7, "centre_eV": -5.01, "lower_mark_eV": -9.7, "upper_mark_eV": -1.3}, "H 1s": {"electrons_per_atom": 0.7, "centre_eV": -5.35, "lower_mark_eV": -10.1, "upper_mark_eV": -2.3}, "O 2p": {"electrons_per_atom": 4.6, "centre_eV": -2.85, "lower_mark_eV": -6.1, "upper_mark_eV": 0.0}, "N 2p": {"electrons_per_atom": 3.5, "centre_eV": -4.14, "lower_mark_eV": -9.8, "upper_mark_eV": -0.7}}, "shares_within_0.3_eV_of_the_valence_band_top_percent": {"O 2p": 45, "C 2p": 40, "N 2p": 8, "H 1s": 3, "the rest": 4}, "shares_within_0.3_eV_of_the_conduction_band_bottom_percent": {"C 2p": 67, "N 2p": 22, "O 2p": 5, "H 1s": 2, "the rest": 4}, "shares_of_the_highest_filled_state_percent": {"O 2p": 65, "C 2p": 26, "H 1s": 2, "N 2p": 2, "the rest": 5}, "shares_of_the_lowest_empty_state_percent": {"C 2p": 64, "N 2p": 21, "O 2p": 7, "H 1s": 2, "the rest": 4}}, "structure": {"cell": {"a": 6.817, "b": 8.014, "c": 9.645, "alpha": 86.42, "beta": 78.78, "gamma": 90.27}, "sites": [["C", "2i", 0.0513, 0.3404, 0.2118], ["C", "2i", 0.0555, 0.2742, 0.3553], ["C", "2i", 0.0983, 0.7011, 0.5303], ["C", "2i", 0.1303, 0.5569, 0.8026], ["C", "2i", 0.1464, 0.1583, 0.5501], ["C", "2i", 0.1595, 0.7836, 0.2717], ["C", "2i", 0.2083, 0.1852, 0.4059], ["C", "2i", 0.2217, 0.9198, 0.0562], ["C", "2i", 0.263, 0.092, 0.6445], ["C", "2i", 0.2895, 0.6194, 0.5423], ["C", "2i", 0.317, 0.6172, 0.6962], ["C", "2i", 0.3791, 0.8137, 0.0138], ["C", "2i", 0.4127, 0.6895, 0.1124], ["H", "2i", 0.094, 0.4265, 0.7871], ["H", "2i", 0.1519, 0.558, 0.9117], ["H", "2i", 0.1851, 0.02, 0.985], ["H", "2i", 0.288, 0.4923, 0.5061], ["H", "2i", 0.3483, 0.1452, 0.3455], ["H", "2i", 0.352, 0.7446, 0.7188], ["H", "2i", 0.4144, 0.6844, 0.4709], ["H", "2i", 0.4451, 0.5403, 0.7083], ["H", "2i", 0.473, 0.8277, 0.9098], ["H", "2i", 0.4672, 0.3983, 0.9138], ["O", "2i", 0.1869, 0.3184, 0.1114], ["N", "2i", 0.0432, 0.7711, 0.4106], ["N", "2i", 0.1106, 0.9063, 0.1868], ["N", "2i", 0.301, 0.6713, 0.2427], ["N", "2i", 0.3792, 0.0421, 0.7096]], "relaxed_in": "r²SCAN+rVV10", "starting_structure": "a measured one from the Crystallography Open Database"}, "ground_state": {"method": "r²SCAN+rVV10", "program": "our DFT code", "energy_above_hull_meV_per_atom": 247, "magnetic_order": "none"}, "notes_on_the_results": {"notes": ["What a shell has below the lowest energy that is counted, as in the 2s bands of N, O and F, is left out, so its count can be short. That limit may run through a band here, so the marks and centres of H 1s may depend on it.", "The remaining notes are on the crystal's structure and ground state.", "Its volume ends 5% smaller than in the measured structure from which it began. The calculation leaves out thermal and zero-point expansion."]}, "run_times": {"this_property": ["Our DFT code, r²SCAN+rVV10 single point with density of states (56 atoms, 48 k-points, 378-point k-mesh for the density of states): 3.5 min on 16 vCPUs (Intel Xeon)."]}}